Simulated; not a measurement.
{"formula": "La5Sn11", "space_group": "Immm", "property": "relaxed structure and formation energy", "method": {"name": "r²SCAN", "program": "dft", "known_error": "On alloys and other crystals with few anions or none in our tests, it missed measured formation enthalpies by 0.05 eV per atom and volumes by 1.5% on average. Its competing phases and elements may have used any of our builds. Put on one zero, their energies agreed within 0.13 meV per atom in nine of ten, but about one magnetic run in fifty ended in another state."}, "notes": ["A learned potential took the relaxation's first steps, and DFT finished it. No distortion of lower symmetry was looked for, except any that an order of spins or orbitals brings, so the crystal may be unstable against one.", "The values with spin–orbit coupling rest on a further run, with no atom moved. All the others leave it out.", "The hull is built from a list of measured and predicted phases of these elements, in the same method. Most of those were relaxed by a learned potential and then loosely by DFT, which in a few left the potential's cell as it was.", "The states at the Fermi level are averaged over about 0.1 eV.", "A label such as La1 counts that element's sites, in the structure's order.", "The formation energy is relative to double hcp La and grey Sn.", "Our list of phases has no other structure of this formula, so none was compared.", "r²SCAN puts grey tin, the reference for Sn, about 0.1 eV per atom too far below white tin, the metal (against the real difference in Mehl et al., arXiv:2010.07168). So a metal's formation energy can be about 0.1 eV too high for each Sn atom, as our fit to measured intermetallics also finds, with a wide scatter. That changes its energy above the hull only where elemental Sn is a competing phase."], "values": {"formation_energy_eV_per_atom": -0.665, "energy_above_hull_meV_per_atom": 24, "cohesive_energy_eV_per_atom": 4.14, "band_gap_eV": 0.0, "states_at_fermi_level_per_eV_per_atom": 0.47, "unenhanced_sommerfeld_coefficient_mJ_per_K2_per_mol_of_atoms": 1.1, "density_g_per_cm3": 7.02, "volume_Å3_per_atom": 29.55, "magnetic_order": "none", "formation_energy_with_spin_orbit_eV_per_atom": -0.669, "band_gap_with_spin_orbit_eV": 0.0, "states_at_fermi_level_with_spin_orbit_per_eV_per_atom": 0.46, "dimensions_of_bonding": 3, "is_polar": false, "nearest_neighbours_Å": {"Sn–Sn": 2.93, "La–Sn": 3.2}, "neighbours": {"La1": "12 Sn (4 at 3.20 and 8 at 3.48 Å) [cuboctahedron]", "La2 and La3": "10 Sn at 3.32 to 3.64 Å", "Sn1": "4 La at 3.20 Å and 8 Sn (4 at 3.44 and 4 at 3.52 Å) [cuboctahedron]", "Sn2 and Sn5": "2 Sn at 2.93 Å (99° apart) and 6 La at 3.32 to 3.64 Å", "Sn3": "4 Sn at 3.20 Å and 4 La (2 at 3.43 and 2 at 3.48 Å)", "Sn4 and Sn6": "6 Sn at 3.20 to 3.52 Å and 4 La at 3.44 to 3.48 Å"}, "lowest_mixture_of_other_formulas": [{"formula": "La2Sn5", "space_group": "Cmmm", "share_of_atoms": 0.7, "formation_energy_eV_per_atom": -0.641, "structure_is_from": "the Materials Project"}, {"formula": "La3Sn5", "space_group": "Fdd2", "share_of_atoms": 0.3, "formation_energy_eV_per_atom": -0.801, "structure_is_by_analogy": true}], "energy_above_that_mixture_meV_per_atom": 24}, "structure": {"cell": {"a": 4.469, "b": 4.576, "c": 46.244}, "sites": [["La", "2a", 0, 0, 0], ["La", "4i", 0, 0, 0.3868], ["La", "4j", 0.5, 0, 0.3064], ["Sn", "2c", 0.5, 0.5, 0], ["Sn", "4i", 0, 0, 0.1334], ["Sn", "4i", 0, 0, 0.2488], ["Sn", "4j", 0.5, 0, 0.0577], ["Sn", "4j", 0.5, 0, 0.1745], ["Sn", "4j", 0.5, 0, 0.4433]], "relaxed_in": "r²SCAN", "before_relaxation": {"source": "a guess, made by putting other elements into another crystal's structure, and relaxing or resizing it with learned potentials", "space_group": "Immm", "cell": {"a": 4.492, "b": 4.591, "c": 45.038}, "sites": [["La", "2a", 0, 0, 0], ["La", "4i", 0, 0, 0.3866], ["La", "4j", 0.5, 0, 0.3068], ["Sn", "2c", 0.5, 0.5, 0], ["Sn", "4i", 0, 0, 0.1327], ["Sn", "4i", 0, 0, 0.2477], ["Sn", "4j", 0.5, 0, 0.0577], ["Sn", "4j", 0.5, 0, 0.1756], ["Sn", "4j", 0.5, 0, 0.4434]]}}, "notes_on_the_results": {"notes": ["The relaxed crystal is itself among the listed phases, one built by analogy with a form of Dy₅Sn₁₁.", "No lower state came from starting with parallel spins."]}, "run_times": {"relaxation_and_ground_state": ["The learned potential PET-MAD, first guess at the structure, which DFT may not use (16 atoms): 14 s on 4 vCPUs (Intel Xeon).", "r²SCAN single point, 2 runs (16 atoms): 27 s (81 k-points, light settings) and 35 s (25 k-points, spin-polarised) on 4 vCPUs (Intel Xeon).", "r²SCAN single point, 3 runs (16 atoms): from 12 s (81 k-points, spin-polarised, light settings) to 29 s (240 k-points) on 16 vCPUs, summing to 62 s.", "r²SCAN relaxation (16 atoms, 81 k-points, 5 steps): 12 s on 16 vCPUs (AMD EPYC).", "r²SCAN single point with band energies (16 atoms, 144 k-points, bands at 117 k-points): 43 s on 16 vCPUs (Intel Xeon).", "r²SCAN single point with density of states (16 atoms, 49 k-points, 392-point k-mesh for the density of states): 15 s on 16 vCPUs (AMD EPYC).", "r²SCAN+SOC single point with density of states (16 atoms, 49 k-points, 392-point k-mesh for the density of states): 3.5 min on 16 vCPUs (Intel Xeon).", "Together these used 95 vCPU-minutes."]}}